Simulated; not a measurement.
{"formula": "CaCN2", "space_group": "R-3m", "property": "point defect", "of": {"defect": "Na on Ca's site"}, "method": {"name": "HSE06 supercell at one k-point, with the atoms held where r²SCAN left them after a search in PBEsol, and corrected for its size", "program": "VASP 6.6.1, with our DFT code for the band gap and the permittivities, and pydefect 0.10.1 for the correction", "known_error": "Only two deep acceptors' levels were checked, which were 0.06 and 0.13 eV deeper than measured; it binds localised holes less deeply than our study in r²SCAN, by up to 2 eV in the widest gaps."}, "notes": ["Charges from +1 to −1 were calculated, in a supercell of 64 atoms whose images lie 9.8 Å apart. There, at one mean-value k-point, away from Γ, VASP relaxed five defect structures with PBEsol, and then, with r²SCAN, the best at each charge that the defect held. A relaxation stops, often at its first step in the second functional, once it is predicted to gain under 4 meV more in the first or 8 meV in the second, and that gain is counted. One that runs out of steps may have up to 50 meV left. The size correction (after Kumagai and Oba) uses a static permittivity of 6.1 to 10.3 by axis.", "Only the nearest neighbours are listed, so longer bonds may be left out.", "The remaining notes are on the crystal's structure and ground state.", "The gap in r²SCAN is typically 20 to 30% too narrow, by our tests."], "caution": "Some of these results are doubtful; see the notes after them.", "values": {"host_band_gap_eV": 4.82, "stable_charges": [0, -1], "further_charges_may_be_stable": true, "transition_levels": [{"charges": "0/-1", "above_valence_band_eV": null, "below_conduction_band_eV": null}]}, "structure": {"cell": {"a": 3.683, "c": 14.795}, "sites": [["Ca", "3a", 0, 0, 0], ["C", "3b", 0, 0, 0.5], ["N", "6c", 0, 0, 0.417]], "relaxed_in": "r²SCAN", "starting_structure": "a measured one from the Crystallography Open Database"}, "ground_state": {"method": "r²SCAN", "program": "our DFT code", "energy_above_hull_meV_per_atom": 0, "magnetic_order": "none"}, "notes_on_the_results": {"notes": ["VASP then ran HSE06 on two of the defect's structures and on the perfect cell, with the atoms held. Those are the states that were stable in r²SCAN or might become so, and the hybrid hasn't tested any other charge. The valence-band top is the perfect cell's highest level, moved by r²SCAN's step from its k-point to the true top, and the gap of 4.8 eV is HSE06's by our DFT code.", "As the Fermi level rises through the gap, the defect's charge goes from 0 to −1. (0/−1) isn't settled: at a charge of 0, the study in r²SCAN, with self-interaction taken out, traps its hole, and the hybrid binds it less than that study does, and by under 0.6 eV if at all, on a structure from that study. It isn't known whether the defect can turn positive.", "Counting from the valence-band top, the study from r²SCAN's energies, in the same gap, has (0/−1) at 0.85 eV. That study's energy at a charge of 0 isn't plain r²SCAN's, whose self-interaction tends to spread a carrier. The trapped hole's energy is taken from its orbital, as calculated in the same structure without that carrier.", "At a charge of −1, it has 6 N at 2.55 Å, where Ca had 6 N at 2.46 Å.", "With self-interaction taken out, the study in r²SCAN traps a hole 0.85 eV from the valence-band top, at a charge of 0. Methods can differ by half an eV or more on such a carrier, even on one structure.", "These further numbers aren't settled. A state at a charge of 0 isn't counted, since a carrier is bound less than in r²SCAN with its self-interaction taken out. If it is counted, then by HSE06's own states, at 0 and −1, (0/−1) lies 0.14 eV above the valence-band top.", "No starting structure put a second hole into the first one's distortion, so a state with two may lie lower than any here, which would deepen its level or add one.", "HSE06 often makes so wide a gap too narrow, by a few tenths of an eV or, in the widest, by over 2 eV, so levels may lie further from one edge or both than is given, and one just inside the true gap may be missed."]}, "run_times": {"this_property": ["Our DFT code, r²SCAN single point (4 atoms, 196 k-points): 3 s on 4 vCPUs (AMD EPYC).", "Our DFT code, HSE06 single point with band energies (4 atoms, 108 k-points, bands at 3 k-points): 8 s on 16 vCPUs (AMD EPYC).", "Our DFT code, r²SCAN single point with band energies (4 atoms, 320 k-points, bands at 4 k-points): 5 s on 4 vCPUs (AMD EPYC).", "Our DFT code, r²SCAN DFPT Γ-point phonons, permittivity and Born charges with their ground state (4 atoms, 196 k-points, further k-points of its own for the field's response): 13 s on 4 vCPUs (AMD EPYC).", "pydefect, finite-size charge corrections, 8 runs: 2 to 6 s each on 4 vCPUs, summing to 26 s.", "Its runs, timed or not, include those on the perfect crystal, and the semilocal search for the defect's structures."]}}